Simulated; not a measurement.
{"formula": "Zr2RuPd", "space_group": "P4/mmm", "property": "Bader charges", "method": {"name": "r²SCAN, with Bader's analysis of the density", "program": "our DFT code", "known_error": "In our tests on over 100 crystals, our DFT code's and VASP's mean charges of an element differed by 0.01 e in the median, and by about 0.3 e at most, in perchlorates, where our DFT code's match a calculation with all the electrons."}, "notes": ["A Bader charge is not an oxidation state: in a salt it's usually smaller, and in an alloy it also counts how the atoms share the space.", "Our own script averages the atoms' charges, and gives any maximum of the density on a bond between two like atoms of a non-metal or metalloid to those atoms.", "Electrons between the atoms, as in an electride, count as an atom's unless the density has a maximum there."], "values": {"mean_charges_e": {"Zr": 1.53, "Ru": -1.63, "Pd": -1.43}, "mean_basin_volumes_Å3": {"Zr": 13.8, "Ru": 22.1, "Pd": 22.1}}, "structure": {"cell": {"a": 3.249, "c": 6.801}, "sites": [["Zr", "2g", 0, 0, 0.2409], ["Ru", "1c", 0.5, 0.5, 0], ["Pd", "1d", 0.5, 0.5, 0.5]], "relaxed_in": "r²SCAN", "starting_structure": "a calculated one from the Alexandria database"}, "ground_state": {"method": "r²SCAN", "program": "our DFT code", "energy_above_hull_meV_per_atom": 62, "magnetic_order": "none"}, "run_times": {"this_property": ["Our DFT code, r²SCAN single point with Bader charges (4 atoms, 2,890 k-points): 15 s on 4 vCPUs (AMD EPYC)."]}}